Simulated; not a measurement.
{"formula": "CuMnTeO6", "space_group": "P4_2nm", "property": "lattice thermal conductivity", "of": {"temperature_K": 300}, "method": {"name": "the phonons' Boltzmann equation with three-phonon, four-phonon and isotope scattering but none by electrons or spins, and wave-like tunnelling between branches, on forces from r²SCAN+U", "program": "The DFT code, phono3py 4.13 and FourPhonon 1.3, with our own scripts for the force constants", "known_error": "In our test on six metals, against the lattice's part in published calculations that have the electrons' scattering, three came within 15% and three were about 2 to 4 times too high, and four carbides and nitrides that we checked for their high values were 4 to 9 times too high."}, "notes": ["The conductivity is a mean over directions, for the perfect lattice as it is at 0 K, whether or not that survives to this temperature.", "The force constants were fitted to the forces in 78 randomly displaced supercells, without the long-range forces of Born charges, which need a gap.", "The forces are those of the ferrimagnetic state that was calculated, at 0 K. Heat that the spins carry is left out, and so is their scattering of phonons. That scattering would lower the lattice's part, above all where the spins are disordered.", "The strongest bonds set the cubic forces' share, which says little of a loosely held atom.", "The carriers' medians are weighted by the heat that each mode carries, and that of the free path needn't be the product of the other two. These medians follow whichever modes still carry the heat, so more scattering can raise them.", "Branches are counted from the lowest at each wavevector.", "The phonons' mesh has 405 wavevectors, and a listed mode's share of the heat is that of all its equivalent wavevectors together. The modes nearest Γ also stand for the longer waves that the mesh misses, so their shares, and those of the lowest frequencies, depend on the mesh.", "Tunnelling between branches is in the conductivity, and is left out of the shares of the heat and of the medians.", "The crystal is taken as perfectly ordered, and any mixing of its elements on one kind of site, as in a solid solution, would usually lower the conductivity, and greatly if their masses differ widely.", "The heat capacity and the diffusivity too are the vibrations' alone.", "The supercells' electrons are smeared by 0.2 eV, which weakens any anomaly that comes from the Fermi surface.", "Wavevectors q are in the reciprocal axes of the conventional cell.", "The values leave out spin–orbit coupling.", "The remaining notes are on the crystal's structure and ground state.", "r²SCAN+U can choose the wrong magnetic order, or give one to a crystal that really has none."], "caution": "Some of these results are doubtful; see the notes after them.", "values": {"conductivity_W_per_m_K": 10, "conductivity_by_axis_W_per_m_K": {"a": 9.6, "b": 9.6, "c": 11}, "isotopically_pure_conductivity_W_per_m_K": 10, "conductivity_in_100_nm_grains_W_per_m_K": 7.2, "conductivity_by_axis_within_one_100_nm_grain_W_per_m_K": {"a": 6.9, "b": 6.9, "c": 7.8}, "frequency_below_which_heat_is_carried_in_100_nm_grains_cm-1": {"50%": 117, "90%": 251}, "percent_of_heat_by_the_lowest_three_branches_in_100_nm_grains": 56, "lattice_thermal_diffusivity_mm2_per_s": 3.4, "isochoric_heat_capacity_MJ_per_m3_K": 2.98, "heat_carriers": {"median_free_path_nm": 26, "median_speed_km_per_s": 3.2, "median_lifetime_ps": 7.3, "percent_of_heat_capacity_that_carries_half_the_heat": 1.7}, "frequency_below_which_heat_is_carried_cm-1": {"50%": 96, "90%": 224}, "percent_of_heat_by_frequency_cm-1": {"0 to 50": 17, "50 to 100": 35, "100 to 150": 24, "150 to 200": 11, "200 to 250": 6, "250 to 300": 4, "over 300": 3}, "percent_of_heat_by_branch": {"1": 30, "2": 15, "3": 20, "4": 4, "5": 9, "6": 2, "7 to 54": 20}, "modes_that_carry_the_most_heat": [{"branch": 3, "at": "q = (1/9, 0, 1/5)", "equivalent_wavevectors": 8, "frequency_cm-1": 76, "speed_km_per_s": 6.8, "lifetime_ps": 12, "percent_of_heat": 3.8}, {"branch": 3, "at": "q = (0, 0, 1/5)", "equivalent_wavevectors": 2, "frequency_cm-1": 58, "speed_km_per_s": 7.7, "lifetime_ps": 34, "percent_of_heat": 3.7}, {"branch": 1, "at": "q = (1/9, 0, 1/5)", "equivalent_wavevectors": 8, "frequency_cm-1": 40, "speed_km_per_s": 3.6, "lifetime_ps": 41, "percent_of_heat": 3.6}, {"branch": 3, "at": "q = (1/9, 0, 0)", "equivalent_wavevectors": 4, "frequency_cm-1": 50, "speed_km_per_s": 6.0, "lifetime_ps": 22, "percent_of_heat": 3.4}, {"branch": 1, "at": "q = (1/9, 1/9, 0)", "equivalent_wavevectors": 4, "frequency_cm-1": 31, "speed_km_per_s": 2.8, "lifetime_ps": 110, "percent_of_heat": 3.1}, {"branch": 1, "at": "q = (1/9, 0, 0)", "equivalent_wavevectors": 4, "frequency_cm-1": 30, "speed_km_per_s": 3.6, "lifetime_ps": 44, "percent_of_heat": 2.5}, {"branch": 1, "at": "q = (1/9, 1/9, 1/5)", "equivalent_wavevectors": 8, "frequency_cm-1": 41, "speed_km_per_s": 3.2, "lifetime_ps": 37, "percent_of_heat": 2.4}, {"branch": 5, "at": "q = (1/9, 0, 2/5)", "equivalent_wavevectors": 8, "frequency_cm-1": 123, "speed_km_per_s": 6.7, "lifetime_ps": 6.9, "percent_of_heat": 1.7}], "heat_capacity_weighted_anharmonic_linewidth_percent_of_frequency": 1.3, "cubic_forces_at_classical_thermal_displacements_percent_of_harmonic": 15, "four_phonon_percent_of_heat_carrying_phonons_scattering": 4, "tunnelling_percent_of_conductivity": 3}, "structure": {"cell": {"a": 4.563, "c": 8.983}, "sites": [["Cu", "2a", 0, 0, 0], ["Mn", "2a", 0, 0, 0.3326], ["Te", "2a", 0, 0, 0.6677], ["O", "4c", 0.1889, 0.1889, 0.4995], ["O", "4c", 0.1977, 0.1977, 0.8291], ["O", "4c", 0.1979, 0.1979, 0.1709]], "relaxed_in": "r²SCAN+U (U = 1.7 eV on Mn)", "starting_structure": "a calculated one from the Alexandria database"}, "ground_state": {"method": "r²SCAN+U", "program": "dft", "energy_above_hull_meV_per_atom": 0, "magnetic_order": "ferrimagnetic"}, "notes_on_the_results": {"notes": ["In r²SCAN+U the crystal has no gap, or one of under 0.1 eV. Heat that electrons carry, which is most of a good metal's, is left out, and so is their scattering of phonons. In our test, InAs, InSb and black phosphorus, whose calculated gaps are under 0.1 eV, came within 13% of their measured conductivities. Cu, TiC and θ-TaN came within 15% of the lattice's part in published calculations that have that scattering, but W was 4 times as high. Al was about 2 to 3.5 times as high as published even without it. TiN, HfN, TaC and NbC, which were checked for their high values, were 4 to 9 times as high as published lattice parts.", "The conductivity would be 4% higher without four-phonon scattering, and unchanged in the relaxation-time approximation.", "Our own correction for the longest sound waves, which phono3py's mesh samples poorly, gives 11% of the conductivity.", "The grains' walls are taken to scatter every phonon. The conductivity in grains includes 0.35 W/(m K) of tunnelling, which was calculated again with the walls' scattering added to the modes' widths. The values by axis within one grain include tunnelling.", "Tunnelling isn't calculated again for the mean values without four-phonon scattering and with one isotope of each element, but is held at 0.35 W/(m K).", "By the fitted force constants, the lowest optical mode at Γ is 117 cm⁻¹, moving the atoms mostly perpendicular to c, with 63% of its kinetic energy on Te, 19% on O and 13% on Mn; and the lowest mode of the waves that double the cell, at Z, is 63 cm⁻¹, moving the atoms mostly perpendicular to c, with 40% of its kinetic energy on Te, 26% on O, 18% on Cu and 16% on Mn. A mode can be low because its atoms are heavy, so these shares needn't show which atom is held most loosely.", "A separate calculation of its harmonic spectrum, by frozen waves, found no imaginary mode at its own wavevectors.", "The remaining notes are on the crystal's structure and ground state.", "The crystal comes out as a metal with its U, which suits insulators: a U favours moments, and an order of charges or orbitals that would open a gap can be missed."]}, "run_times": {"this_property": ["Drawing of randomly displaced supercells: 3 s on 4 vCPUs (AMD EPYC).", "r²SCAN+U single point, 82 runs (spin-polarised): from 40 s (54 atoms, 36 k-points) to 6.3 min (90 atoms, 4×4×4 k-mesh) on 16 vCPUs, summing to 2.9 h.", "phono3py and FourPhonon, phonon Boltzmann transport with three-phonon scattering and randomly sampled four-phonon processes, after a fit of force constants to given forces (18 atoms, 405 three-phonon q-points): 3.0 min on 16 vCPUs (Intel Xeon).", "Together these used 47 vCPU-hours."]}}